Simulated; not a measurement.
{"formula": "W2Mo", "space_group": "P-3m1", "property": "relaxed structure and formation energy", "method": {"name": "r²SCAN", "program": "dft", "known_error": "On alloys and other crystals with few anions or none in our tests, it missed measured formation enthalpies by 0.05 eV per atom and volumes by 1.5% on average. Its competing phases and elements may have used any of our builds. Put on one zero, their energies agreed within 0.13 meV per atom in nine of ten, but about one magnetic run in fifty ended in another state."}, "notes": ["A learned potential took the relaxation's first steps, and DFT finished it. No distortion of lower symmetry was looked for, except any that an order of spins or orbitals brings, so the crystal may be unstable against one.", "The values with spin–orbit coupling rest on a further run, with no atom moved. All the others leave it out.", "The hull is built from a list of measured and predicted phases of these elements, in the same method. Most of those were relaxed by a learned potential and then loosely by DFT, which in a few left the potential's cell as it was.", "In our tests the cohesive energies of 22 transition metals missed by 0.4 eV per atom on average, and a compound carries its elements' errors in proportion.", "The states at the Fermi level are averaged over about 0.1 eV.", "The formation energy is relative to bcc W and bcc Mo."], "values": {"formation_energy_eV_per_atom": 0.001, "energy_above_hull_meV_per_atom": 6, "cohesive_energy_eV_per_atom": 7.19, "band_gap_eV": 0.0, "states_at_fermi_level_per_eV_per_atom": 0.44, "unenhanced_sommerfeld_coefficient_mJ_per_K2_per_mol_of_atoms": 1.03, "density_g_per_cm3": 16.22, "volume_Å3_per_atom": 15.82, "magnetic_order": "none", "formation_energy_with_spin_orbit_eV_per_atom": 0.009, "band_gap_with_spin_orbit_eV": 0.0, "states_at_fermi_level_with_spin_orbit_per_eV_per_atom": 0.42, "dimensions_of_bonding": 3, "is_polar": false, "nearest_neighbours_Å": {"W–Mo": 2.74}, "neighbours": {"W": "6 Mo (3 at 2.74 and 3 at 3.17 Å) and 8 W (5 at 2.74 and 3 at 3.16 Å)", "Mo": "12 W (6 at 2.74 and 6 at 3.17 Å) and 2 Mo at 2.74 Å"}, "lowest_mixture_of_other_formulas": [{"formula": "WMo", "space_group": "Pm-3m", "share_of_atoms": 0.556, "formation_energy_eV_per_atom": -0.008, "structure_is_from": "OQMD"}, {"formula": "W7Mo", "space_group": "R-3m", "share_of_atoms": 0.444, "formation_energy_eV_per_atom": -0.003, "structure_is_from": "Alexandria"}], "energy_above_that_mixture_meV_per_atom": 6}, "structure": {"cell": {"a": 4.473, "c": 2.74}, "sites": [["W", "2d", "1/3", "2/3", 0.3311], ["Mo", "1a", 0, 0, 0]], "relaxed_in": "r²SCAN", "before_relaxation": {"source": "a calculated one from the Alexandria database", "space_group": "P-3m1", "cell": {"a": 4.494, "c": 2.755}, "sites": [["W", "2d", "1/3", "2/3", 0.3312], ["Mo", "1a", 0, 0, 0]]}}, "notes_on_the_results": {"notes": ["Another structure of this formula, one from Alexandria in space group Fmmm, is level with the crystal, and has nearly the same volume.", "No lower state came from starting with parallel or opposed spins."]}, "run_times": {"relaxation_and_ground_state": ["The learned potential PET-MAD, first guess at the structure, which DFT may not use (3 atoms): 12 s on 4 vCPUs (AMD EPYC).", "r²SCAN single point, 10 runs: from 4 s (3 atoms, 832 k-points, spin-polarised, light settings) to 17 s (6 atoms, 512 k-points, spin-polarised, light settings) on 4 vCPUs (AMD EPYC), summing to 77 s.", "r²SCAN relaxation (3 atoms, 1,050 k-points, 5 steps): 9 s on 4 vCPUs (AMD EPYC).", "r²SCAN relaxation (3 atoms, 4,608 k-points, 6 steps): 9 s on 16 vCPUs (AMD EPYC).", "r²SCAN single point with band energies (3 atoms, 1,050 k-points, bands at 449 k-points): 7 s on 4 vCPUs (AMD EPYC).", "r²SCAN single point with density of states (3 atoms, 3,087 k-points): 10 s on 4 vCPUs (AMD EPYC).", "r²SCAN+SOC single point with density of states (3 atoms, 3,087 k-points): 12 s on 16 vCPUs (AMD EPYC).", "Together these used 13 vCPU-minutes."]}}